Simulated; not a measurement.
{"formula": "ScCoPtAl", "space_group": "F-43m", "property": "magnetocrystalline anisotropy and orbital moments", "method": {"name": "r²SCAN with spin–orbit coupling, in the projected form, by second variation, summed by tetrahedra", "program": "dft", "known_error": "On 20 ferromagnetic metals in our tests, given their measured structures and orders, it had the measured easy direction for 16 and the anisotropy constant within a factor of two for 10, but another order can reverse its sign. r²SCAN has no unique form for spins that can tilt. On 60 random magnets with small cells, in the DFT code but with smearing, older PAW data and coarser k-meshes, the spin–orbit part in its multicollinear form, which we trust less, differed from the projected form's by a median of 21%, and had the other sign for 6. In the projected form, second variation came within 10% of self-consistent runs for 56 of the 58 of those that had both."}, "notes": ["With so heavy an element, second variation can be a third off a self-consistent result.", "The anisotropy is for 0 K, and includes the dipolar energy. We haven't tested the orbital moments against measurements.", "The remaining notes are on the crystal's structure and ground state.", "r²SCAN puts the magnetic metals Cr, Fe and Co too low in energy beside many of their compounds, so one that has been made can seem unstable, most of all where that element is among its competing phases.", "r²SCAN can give a metal moments that are too large, or that the real one lacks, and can choose the wrong order."], "values": {"anisotropy_constant_MJ_per_m3": -3.83, "anisotropy_energy_meV_per_magnetic_atom": -1.4, "easy_plane_at_right_angles_to": "c", "direction_is_clear_of_the_k_point_error": true, "orbital_moments_μB": {"spins along c": {"Co": 0.034, "Pt": 0.025}, "spins along a": {"Co": 0.044, "Pt": 0.004}}}, "structure": {"cell": {"a": 6.199}, "sites": [["Sc", "4a", 0, 0, 0], ["Co", "4c", 0.25, 0.25, 0.25], ["Pt", "4d", 0.75, 0.75, 0.75], ["Al", "4b", 0.5, 0.5, 0.5]], "relaxed_in": "r²SCAN", "starting_structure": "a calculated one from the Open Quantum Materials Database"}, "ground_state": {"method": "r²SCAN", "program": "dft", "energy_above_hull_meV_per_atom": 27, "magnetic_order": "antiferromagnetic"}, "notes_on_the_results": {"notes": ["In the calculated order, spins are opposed in 2/3 of the Co–Co pairs at 4.38 Å and in none at 6.20 Å. The real crystal's pattern can be another.", "Spin–orbit coupling is added to the collinear state by second variation. In r²SCAN the spin moments within atomic spheres are Co ±1.54, Pt ±0.05 μB.", "The spins lie in the plane at right angles to c. Along c they cost 1.42 meV per magnetic atom more, so K = −3.83 MJ/m³, to within about 0.13 from the k-points and how they are summed. The order has less symmetry than the crystal, and this is for the domain whose spins are reversed by the shortest step along [011] and kept by that along [110].", "In meV per magnetic atom, the energy along a less that along c is made of −1.41 from spin–orbit coupling in second variation with smearing, −0.01 from removing the smearing and −0.01 from the dipolar fields between the atoms (without a sample's shape). Half the change in each element's spin–orbit energy is Sc −0.01, Co −0.20, Pt −1.03, Al +0.00. That splits what two elements cause together equally between them, and would add up to the first part if second order were exact.", "Orbital moments are means over a site's atoms, projected on orthogonalised (Löwdin) atomic orbitals, in second variation, and positive where parallel to the atom's spin.", "The dipolar part is summed over the spin density of the run without spin–orbit coupling. It leaves out each atom's field on itself, taking an atom to be all the points that lie nearest to it.", "In its projected form, r²SCAN sees the spin density only along the direction that is being tested, so a tilt of the spins away from that direction has no exchange field.", "The finest k-mesh has 3,456 points. The directions' energies are summed on it by tetrahedra, which have no smearing but converge more slowly with the k-mesh. The density, the spin and orbital moments and the elements' shares have a Gaussian smearing of 0.1 eV. The PAW data and the cutoff, of 627 eV, are the defaults of the DFT code."]}, "run_times": {"this_property": ["r²SCAN single point (8 atoms, 432 k-points, spin-polarised): 28 s on 4 vCPUs (Intel Xeon).", "NumPy and SciPy, dipolar sum over the spin density: 3 s on 4 vCPUs (Intel Xeon).", "r²SCAN single point with force-theorem magnetic anisotropy, continued from the converged state (8 atoms, 432 k-points, 3,456-point k-mesh for the non-self-consistent bands, spin-polarised): 3.4 min on 4 vCPUs (Intel Xeon).", "Together these used 16 vCPU-minutes."]}}